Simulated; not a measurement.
{"formula": "TmCo3B2", "space_group": "P6/mmm", "property": "electric field gradients and quadrupole couplings", "method": {"name": "r²SCAN", "program": "our DFT code", "known_error": "In our tests on 74 crystals, none a known magnet or with a U, 83 quadrupole couplings lay typically 10% from the measured ones, but small ones can be far off, and in four salts with nearly degenerate d orbitals Fe's Mössbauer splittings were mostly 1.6 to 3 times too large."}, "notes": ["The gradients are for atoms at rest. Vzz is the tensor's principal value of largest size. A coupling is the size of eQVzz/h, for the isotope's tabulated quadrupole moment Q (Stone, IAEA, INDC(NDS)-0833, 2021).", "The gradients are those of the magnetic state, whose order, uneven filling of the orbitals or slight distortion can give a site a gradient or an asymmetry that the structure's symmetry forbids. Where it makes a site's atoms differ, the largest is given. An NQR line leaves out the hyperfine field of that order, which would split it.", "In our tests on five metals of lanthanides with 4f in the core, each relaxed in both codes, our DFT code's and VASP's gradients at atoms other than the lanthanide and Pt differed by up to a quarter, and small ones and their asymmetries by more.", "Any hyperfine field from the 4f moments of Tm is left out.", "The remaining notes are on the crystal's structure and ground state.", "Tm is calculated as trivalent, with its 4f electrons held in the core, so their moment and levels are left out. Its PAW file is pslibrary's, regenerated with an added f projector that was set by agreement with VASP.", "r²SCAN puts the magnetic metals Cr, Fe and Co too low in energy beside many of their compounds, so one that has been made can seem unstable, most of all where that element is among its competing phases.", "r²SCAN can give a metal moments that are too large, or that the real one lacks, and can choose the wrong order."], "caution": "Some of these results are doubtful; see the notes after them.", "structure": {"cell": {"a": 4.984, "c": 2.927}, "sites": [["Tm", "1a", 0, 0, 0], ["Co", "3g", 0.5, 0, 0.5], ["B", "2c", "1/3", "2/3", 0]], "relaxed_in": "r²SCAN", "starting_structure": "a measured one from the Crystallography Open Database"}, "values": {"sites": {"Tm": {"Vzz_1e21_V_per_m2": null}, "Co": {"Vzz_1e21_V_per_m2": 4.58, "asymmetry": 0.52, "isotope": "59Co", "quadrupole_coupling_size_MHz": 46.5, "highest_NQR_line_MHz": 9.69}, "B": {"Vzz_1e21_V_per_m2": -0.26, "asymmetry": 0.04, "Vzz_axis": "along c", "isotope": "11B", "quadrupole_coupling_size_MHz": 0.252, "highest_NQR_line_MHz": 0.126}}}, "ground_state": {"method": "r²SCAN", "program": "our DFT code", "energy_above_hull_meV_per_atom": 8, "magnetic_order_without_4f_moments": "ferrimagnetic", "kind_of_order_is_decided_in_this_method": false}, "notes_on_the_results": {"notes": ["In 10²¹ V/m², Vzz comes out as +28.5 (asymmetry 0.01) at Tm. That isn't given as a value, since the 4f electrons are frozen as a round shell, which leaves out their own gradient.", "By Löwdin's projections, B's p orbital along the axis of Vzz holds 0.92 electrons, and the two across it 0.92 each on average. These counts move charge from anions to cations, so they compare only between sites with like neighbours, and to about 0.03 electron. In our tests an imbalance of under 0.2 electron followed the gradient poorly.", "At Co, a coarser mesh of k-points may change the gradient by up to a quarter, or by 0.04 × 10²¹ V/m² where it is small."]}, "run_times": {"this_property": ["Our DFT code, r²SCAN single point with electric field gradients, 2 runs (6 atoms, spin-polarised): 46 s (2,970 k-points) and 70 s (6,400 k-points) on 16 vCPUs (AMD EPYC).", "Our DFT code, r²SCAN single point (6 atoms, 1,700 k-points, spin-polarised): 23 s on 16 vCPUs (AMD EPYC).", "Together these used 37 vCPU-minutes."]}}